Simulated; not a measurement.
{"formula": "Pd2Si", "space_group": "Pnma", "property": "vacancy", "of": {"defect": "Si vacancy", "charge": 0}, "method": {"name": "r²SCAN supercell, relaxed in a fixed cell", "program": "dft", "known_error": "In 25 pure metals the vacancy's energy was 0.3 eV from the measured one on average and up to 1.1 eV off; no alloy or metallic compound was checked, and of magnetic compounds only two oxides, whose O vacancies were 0.3 and 0.9 eV too high."}, "notes": ["It is in a supercell of 48 atoms that repeats every 9.6 Å.", "In the compound the chemical potential of Si is at most its element's, and wherever it is lower, the vacancy costs less by as much."], "caution": "Some of these results are doubtful; see the notes after them.", "values": {"formation_energy_with_its_atom_put_in_its_element_eV": 1.68, "the_same_with_no_atom_moved_eV": 2.05, "element_as": "Si (space group Fd-3m)", "change_of_net_moment_muB": 0.0}, "structure": {"cell": {"a": 6.299, "b": 3.708, "c": 7.296}, "sites": [["Pd", "4c", 0.0294, 0.25, 0.1582], ["Pd", "4c", 0.1396, 0.25, 0.5707], ["Si", "4c", 0.2516, 0.25, 0.8767]], "relaxed_in": "r²SCAN", "starting_structure": "a calculated one from the Alexandria database"}, "ground_state": {"method": "r²SCAN", "program": "dft", "energy_above_hull_meV_per_atom": 0, "magnetic_order": "none"}, "notes_on_the_results": {"notes": ["Relaxing moves the nearest atoms: 9 Pd by between 0.19 Å inwards and 0.16 Å outwards.", "The defect shifts the Fermi level of so small a cell, so the energy can lie 0.5 eV above a lone defect's.", "A learned potential (PET-OMat) gave DFT its first guess, and found no other low minimum by pushing the atoms around this vacancy."]}, "run_times": {"this_property": ["The learned potential PET-OMat, relaxations of a supercell with a vacancy (47 atoms, 1 defect position): 22 s on 16 vCPUs (Intel Xeon).", "r²SCAN relaxation in a fixed cell, 2 runs (3×3×3 k-mesh): 21 s (47 atoms, 5 steps) and 86 s (48 atoms, 4 steps) on 16 vCPUs.", "r²SCAN single point, 5 runs: from 14 s (12 atoms, 864 k-points) to 2.3 min (47 atoms, 6×6×6 k-mesh) on 16 vCPUs, summing to 4.5 min.", "r²SCAN single point (12 atoms, 108 k-points): 10 s on 4 vCPUs (Intel Xeon).", "Together these used 1.8 vCPU-hours.", "Its runs, timed or not, include those on the perfect crystal, but not any shared ones behind its element's energy."]}}